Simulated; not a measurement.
{"formula": "Mg2GeO4", "space_group": "Pnma", "property": "Seebeck coefficient against doping and temperature", "of": {"carriers": "holes"}, "method": {"name": "Boltzmann equation at a constant relaxation time, on r²SCAN's bands with spin–orbit coupling", "program": "The DFT code and BoltzTraP2 26.3.1", "known_error": "In our only tests with gaps over 1 eV in r²SCAN, on three oxides and TiCoSb, whose gaps reach 2.2 eV, it fell short of all 14 measured coefficients, typically by a third. Our checks add no k-points between the lines that a note describes, so a value can occasionally be off by several times what they show, above all where many bands cross near an edge, as in a supercell."}, "notes": ["Each mass is that of one parabolic band with as many holes and the same conductivity or Seebeck coefficient.", "The values without an axis are for grains of all orientations side by side.", "While one sign of carrier conducts, the coefficient depends on how the relaxation time changes with energy, and not on its length. The second set of values has scattering in proportion to the density of states, which in doped crystals missed measurements by more, nearly always falling short, and sometimes had the wrong sign.", "Doping only moves the Fermi level in the static crystal's bands, which is crude at 10²¹ per cm³. Phonon drag and polarons are left out, and whether the crystal can be so doped or so heated isn't calculated.", "The remaining notes are on the crystal's structure and ground state.", "A real form can lie above another if it is made at high pressure or temperature. DFT can also misrank two forms, as r²SCAN puts rutile above anatase, and hcp Co above bcc.", "The gap in r²SCAN is typically 20 to 30% too narrow, by our tests."], "caution": "Some of these results are doubtful; see the notes after them.", "values": {"net_doping_per_cm3": [1e+18, 1e+19, 1e+20, 1e+21], "seebeck_coefficient_microvolt_per_K": {"300 K": [653, 456, 266, 113], "600 K": [761, 562, 366, 180], "900 K": [814, 616, 418, 225]}, "seebeck_coefficient_with_scattering_by_density_of_states_microvolt_per_K": {"300 K": [565, 368, 180, 47], "600 K": [675, 477, 281, 104], "900 K": [739, 541, 343, 154]}, "seebeck_coefficient_by_axis_microvolt_per_K": {"a": {"300 K": [657, 460, 269, 102], "600 K": [747, 548, 351, 161], "900 K": [798, 599, 401, 207]}, "b": {"300 K": [643, 446, 258, 124], "600 K": [773, 575, 379, 199], "900 K": [829, 630, 433, 240]}, "c": {"300 K": [661, 463, 275, 128], "600 K": [778, 580, 384, 198], "900 K": [830, 632, 434, 240]}}, "conductivity_over_relaxation_time_1e18_per_ohm_m_s": {"300 K": [0.011, 0.11, 1.1, 9.8], "600 K": [0.0085, 0.085, 0.84, 7.4], "900 K": [0.0061, 0.061, 0.6, 5.5]}, "conductivity_over_relaxation_time_by_axis_1e18_per_ohm_m_s": {"a": {"300 K": [0.018, 0.18, 1.8, 16], "600 K": [0.013, 0.13, 1.3, 11], "900 K": [0.0085, 0.085, 0.84, 7.4]}, "b": {"300 K": [0.011, 0.11, 1.1, 8.9], "600 K": [0.0084, 0.084, 0.83, 7.6], "900 K": [0.0064, 0.064, 0.64, 5.9]}, "c": {"300 K": [0.0051, 0.051, 0.51, 4.7], "600 K": [0.0043, 0.043, 0.42, 3.9], "900 K": [0.0033, 0.033, 0.33, 3.1]}}, "fermi_level_below_the_valence_band_top_eV": {"300 K": [-0.12, -0.06, 0.0, 0.09], "600 K": [-0.33, -0.21, -0.09, 0.05], "900 K": [-0.56, -0.38, -0.2, -0.01]}, "conductivity_mass_in_electron_masses": {"300 K": [2.5, 2.5, 2.5, 2.9], "600 K": [3.3, 3.3, 3.4, 3.8], "900 K": [4.7, 4.7, 4.7, 5.1]}, "seebeck_mass_in_electron_masses": {"300 K": [3.5, 3.5, 3.6, 4.2], "600 K": [4.0, 4.0, 4.0, 4.0], "900 K": [4.0, 4.0, 4.0, 4.0]}, "highest_power_factor_over_relaxation_time_1e10_W_per_m_K2_s": {"300 K": 13, "600 K": 24, "900 K": 28}, "doping_at_that_power_factor_per_cm3": {"300 K": 7e+20, "600 K": 1e+21, "900 K": 1e+21}, "seebeck_coefficient_at_that_power_factor_microvolt_per_K": {"300 K": 130, "600 K": 180, "900 K": 225}, "gap_of_these_bands_eV": 4.36}, "structure": {"cell": {"a": 10.292, "b": 6.023, "c": 4.913}, "sites": [["Mg", "4a", 0, 0, 0], ["Mg", "4c", 0.2243, 0.25, 0.4928], ["Ge", "4c", 0.4053, 0.25, 0.9356], ["O", "4c", 0.06, 0.25, 0.7292], ["O", "4c", 0.4082, 0.25, 0.2883], ["O", "8d", 0.1647, 0.521, 0.2661]], "relaxed_in": "r²SCAN", "starting_structure": "a calculated one from the Materials Project"}, "ground_state": {"method": "r²SCAN", "program": "dft", "energy_above_hull_meV_per_atom": 18, "magnetic_order": "none"}, "notes_on_the_results": {"notes": ["The bands have a gap of 4.36 eV, against a gap of 4.35 eV without spin–orbit coupling.", "Within 0.3 eV of their top, the valence bands have maxima at Γ (one valley), at Γ (one valley, 0.05 eV lower), at Γ (one valley, 0.19 eV lower), at the zone-boundary point k = (0.5, 0.5, 0) (one valley, 0.21 eV lower) and further off at other points. Here k is in the reciprocal axes of the conventional cell. Valleys with a barrier of under 15 meV between them count as one. Where two bands cross, the interpolation can make the crossing look like a valley.", "The sums count the calculated bands' states within 1.2 eV of the band edges, with BoltzTraP2's limit on the Fermi function's argument (fd._FD_XMAX) set to 60. For the second set, our script finds the mean squared velocity at each energy in bins of 0.005 meV, on up to eight randomly shifted k-meshes.", "BoltzTraP2 interpolated the bands from 459 k-points that symmetry leaves distinct, and misses further points near the edges by about 1 meV. The crystal's lattice planes lie up to 10.3 Å apart, so each k-point near a band edge was put on a line of 16 across the zone, at right angles to those planes. As a check, the sums were repeated with lines of half as many, and with a Fourier series that is smoother from one line to the next, each time with other random shifts. That changes the given tables of Seebeck coefficients and conductivities by 3% or less, with a coefficient's size taken as at least 86 μV/K and at most 500.", "The highest power factor is sought among the dopings of 10¹⁷ to 10²¹ per cm³ that give the coefficient the carriers' own sign, and leave the Fermi level within 0.5 eV of the gap. At 600 and 900 K it is still rising at one of those limits.", "The remaining notes are on the crystal's structure and ground state.", "The crystal lies 18 meV per atom above another structure of this formula, a measured one (COD 9010486) in space group Fd-3m."]}, "run_times": {"this_property": ["r²SCAN+SOC single point with band energies, 6 runs (28 atoms, 36 k-points): from 27 s (bands at 27 k-points) to 2.3 min (bands at 123 k-points) on 16 vCPUs, summing to 8.1 min.", "BoltzTraP2, band interpolation and Boltzmann transport, 3 runs (28 atoms, 22 bands): from 13 s (247 irreducible k-points) to 16 s (459 irreducible k-points) on 4 vCPUs (AMD EPYC), summing to 45 s.", "BoltzTraP2, band interpolation and search for valleys (28 atoms, 22 bands, 96 irreducible k-points): 2 s on 4 vCPUs (Intel Xeon).", "Together these used 2.2 vCPU-hours."]}}